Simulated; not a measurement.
{"formula": "AuPO4", "space_group": "C2/c", "property": "quasiparticle band gap", "method": {"name": "G₀W₀ from r²SCAN, without phonons or spin–orbit coupling, but for the values that name the coupling", "program": "dft", "known_error": "In our tests on 25 oxides such as SnO₂, CaO and LaAlO₃, G₀W₀ from r²SCAN missed 12 measured band gaps by 0.4 eV on average, either way, and lay 0.3 above 13 edges of absorption."}, "notes": ["For the gap with spin–orbit coupling, each band edge is moved as the coupling moves it in r²SCAN.", "Excitons absorb light below this gap: by some tens of meV in a covalent semiconductor, by up to several tenths of an eV in an oxide, and by 1 to 4 eV where molecular ions or separate groups, such as NO₂⁻ or VO₄³⁻, hold them.", "The DFT code gives the quasiparticle levels, and our own scripts extrapolate them in plane waves and k-points and interpolate them onto a denser mesh of k-points.", "Coordinates of k are in the reciprocal axes of the conventional cell."], "structure": {"cell": {"a": 7.73, "b": 5.743, "c": 7.73, "beta": 97.72}, "sites": [["Au", "4c", 0.25, 0.25, 0], ["P", "4e", 0, 0.0757, 0.25], ["O", "8f", 0.0205, 0.2267, 0.0882], ["O", "8f", 0.1693, 0.069, 0.7858]], "relaxed_in": "r²SCAN", "starting_structure": "a calculated one from the Materials Project"}, "values": {"band_gap_eV": 4.26, "gap_type": "direct, or nearly so", "valence_top_at": "zone-boundary point k = (1, 0, 0)", "conduction_bottom_at": "zone-boundary point k = (1, 0, 0)", "least_direct_gap_eV": 4.26, "numerical_error_eV": 0.06, "quasiparticle_weight_at_valence_top": 0.75, "quasiparticle_weight_at_conduction_bottom": 0.77, "gap_between_the_same_states_in_r²SCAN_eV": 2.24, "gap_between_the_same_states_with_bare_exchange_eV": 11.9, "band_gap_with_spin_orbit_eV": 4.3, "least_direct_gap_with_spin_orbit_eV": 4.3}, "ground_state": {"method": "r²SCAN", "program": "dft", "energy_above_hull_meV_per_atom": 0, "band_gap_eV": 2.24, "band_gap_with_spin_orbit_eV": 2.28, "magnetic_order": "none"}, "notes_on_the_results": {"notes": ["Other k-points, in another valley or along a flat band, lie so near an edge in energy that whether the gap is direct is too close to tell. Taken at face value, the valence band is 0.01 eV lower at a point near k = (0.82, 0.03, −0.24) than at the zone-boundary point k = (1, 0, 0), and the conduction band is 0.02 eV higher at a point near k = (0.82, 0.03, −0.24) than at the zone-boundary point k = (1, 0, 0).", "On 48 k-points, with the screening and the empty bands cut off at 100 eV, G₀W₀'s gap is an unconverged 4.18 eV. Extrapolating the mesh, from 24 and 48 points, changes that by 0.00 eV. Extrapolating the basis, by runs with harder PAW files and cutoffs of up to 260 eV on a coarser mesh, and by a remainder that is fitted to higher cutoffs in small cells, changes it by +0.08 eV. The numerical error is about ±0.06 eV, mostly from the basis."]}, "run_times": {"this_property": ["G₀W₀@r²SCAN quasiparticle energies with their ground state, 4 runs (12 atoms): from 10 s (4 k-points, 434 bands, 100 eV screening cutoff) to 40 s (24 k-points, 434 bands, 100 eV screening cutoff) on 4 vCPUs (Intel Xeon), summing to 98 s.", "G₀W₀@r²SCAN quasiparticle energies with their ground state, 2 runs (12 atoms): 17 s (4 k-points, 1,667 bands, 260 eV screening cutoff) and 35 s (48 k-points, 434 bands, 100 eV screening cutoff) on 16 vCPUs (Intel Xeon).", "r²SCAN single point with band energies (12 atoms, 63 k-points, bands at 19 k-points): 9 s on 4 vCPUs (Intel Xeon).", "r²SCAN+SOC single point with band energies (12 atoms, 63 k-points, with a search for the band edges over many further k-points): 9 s on 16 vCPUs (Intel Xeon).", "Together these used 23 vCPU-minutes."]}}